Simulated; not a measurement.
{"formula": "Sr2Pd4CuSi3", "space_group": "P-4m2", "property": "Bader charges", "method": {"name": "r²SCAN, with Bader's analysis of the density", "program": "our DFT code", "known_error": "In our tests on over 100 crystals, our DFT code's and VASP's mean charges of an element differed by 0.01 e in the median, and by about 0.3 e at most, in perchlorates, where our DFT code's match a calculation with all the electrons."}, "notes": ["Sites are numbered by element in the order of the structure's list, and are given only where an element's atoms differ by 0.05 e or more.", "A Bader charge is not an oxidation state: in a salt it's usually smaller, and in an alloy it also counts how the atoms share the space.", "Our own script averages the atoms' charges, and gives any maximum of the density on a bond between two like atoms of a non-metal or metalloid to those atoms.", "Electrons between the atoms, as in an electride, count as an atom's unless the density has a maximum there."], "structure": {"cell": {"a": 4.316, "c": 9.926}, "sites": [["Sr", "2g", 0, 0.5, 0.2563], ["Pd", "1a", 0, 0, 0], ["Pd", "1b", 0.5, 0.5, 0], ["Pd", "2g", 0, 0.5, 0.631], ["Cu", "1c", 0.5, 0.5, 0.5], ["Si", "1d", 0, 0, 0.5], ["Si", "2g", 0, 0.5, 0.8783]], "relaxed_in": "r²SCAN", "starting_structure": "a calculated one from the Alexandria database"}, "values": {"mean_charges_e": {"Sr": 1.4, "Pd": -0.86, "Cu": 0.02, "Si": 0.21}, "charges_of_unlike_sites_e": {"Pd1": -0.79, "Pd2": -0.79, "Pd3": -0.93, "Si1": 0.06, "Si2": 0.28}, "mean_basin_volumes_Å3": {"Sr": 17.3, "Pd": 21.4, "Cu": 14.6, "Si": 16.7}}, "ground_state": {"method": "r²SCAN", "program": "our DFT code", "energy_above_hull_meV_per_atom": 46, "magnetic_order": "none"}, "run_times": {"this_property": ["Our DFT code, r²SCAN single point with Bader charges (10 atoms, 486 k-points): 42 s on 4 vCPUs (AMD EPYC)."]}}